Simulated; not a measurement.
{"formula": "Ca3Zn8Sn3", "space_group": "Immm", "property": "orbital make-up of the electronic states", "method": {"name": "r²SCAN, with Löwdin's projections of the states", "program": "our DFT code", "known_error": "In our tests on 61 crystals, our DFT code and VASP agreed within 0.05 eV on a centre and 1 point on a share nine times in ten, but another choice of orbitals often changes a share by 10 to 60% of itself, and typically moves a centre by 0.1 eV, or by 0.3 for an early metal's d and 0.7 for a metal's p."}, "notes": ["Our DFT code projects the states on free atoms' orbitals, made orthogonal by Löwdin's method, and our own script averages over energy, so counts and shares are approximate.", "A shell's centre is the mean energy of the middle 80% of its filled states, over all its element's atoms, and its marks are the means around their 10% and 90% points. Its count includes its share of the bonds, so a formally empty shell has one too.", "In our tests against measurement (in arXiv:1505.05245 and arXiv:2007.11150), r²SCAN put the d states of Zn and Cd 1.6 to 3.2 eV too high.", "Energies are from the Fermi level, and states are counted down to −17 eV. A shell may have gaps between its marks, so its centre is a mean and needn't be a level. Weight in a distant band can pull a mark far out, and the centre too.", "Densities of states are of both spins, and are converged to about 5%, except beside narrow peaks and in dips. Those at the Fermi level are averaged over about 0.1 eV, so beside a steep edge they take in its tail.", "The empty d shell of Ca is projected on for the shares, and not for the counts.", "The d shell of Ca is wide enough to take in part of the neighbours' states, so its weight at the Fermi level can be too high.", "These states are calculated without spin–orbit coupling, which would split Sn 5p.", "The remaining notes are on the crystal's structure and ground state.", "r²SCAN puts grey tin, the reference for Sn, about 0.1 eV per atom too far below white tin, the metal (against the real difference in Mehl et al., arXiv:2010.07168). So a metal's formation energy can be about 0.1 eV too high for each Sn atom, as our fit to measured intermetallics also finds, with a wide scatter. That changes its energy above the hull only where elemental Sn is a competing phase."], "caution": "Some of these results are doubtful; see the notes after them.", "values": {"filled_shells": {"Zn 3d": {"electrons_per_atom": 10.0, "centre_eV": -7.54, "lower_mark_eV": -8.0, "upper_mark_eV": -7.1}, "Sn 5s": {"electrons_per_atom": 1.7, "centre_eV": -7.28, "lower_mark_eV": -9.8, "upper_mark_eV": -2.7}, "Sn 5p": {"electrons_per_atom": 3.5, "centre_eV": -2.86, "lower_mark_eV": -7.0, "upper_mark_eV": -0.7}}, "states_at_the_fermi_level_per_eV_per_atom": 0.35, "mean_states_per_eV_per_atom_in_ranges_from_the_fermi_level": {"−1.5 to 0 eV": 0.39, "−0.3 to 0 eV": 0.37, "0 to 0.3 eV": 0.34, "0 to 1.5 eV": 0.33}, "shares_at_the_fermi_level_percent": {"Ca 3d": 30, "Sn 5p": 21, "Sn 5s": 3, "Zn 3d": 1, "the rest": 45}, "states_at_the_fermi_level_per_eV_per_atom_of_its_element": {"Ca 3d": 0.49, "Zn 3d": 0.007, "Sn 5s": 0.047, "Sn 5p": 0.34}}, "structure": {"cell": {"a": 4.305, "b": 10.303, "c": 12.984}, "sites": [["Ca", "2a", 0, 0, 0], ["Ca", "4i", 0, 0, 0.3109], ["Zn", "8l", 0, 0.2567, 0.1635], ["Zn", "8l", 0, 0.3796, 0.3326], ["Sn", "2d", 0.5, 0, 0.5], ["Sn", "4h", 0, 0.2271, 0.5]], "relaxed_in": "r²SCAN", "starting_structure": "a calculated one from the Alexandria database"}, "ground_state": {"method": "r²SCAN", "program": "our DFT code", "energy_above_hull_meV_per_atom": 110, "magnetic_order": "none"}, "notes_on_the_results": {"notes": ["Within 1.5 eV of the Fermi level the density of states, per eV and atom and averaged over about 0.1 eV, is highest (0.47) at the lower end of that range. Within 1.5 eV of the Fermi level it is lowest (0.27) at +0.45 eV.", "The rest of the states lies in shells that aren't named, such as most elements' outer s, or in no orbital, as between the atoms. At the Fermi level it is so large that the named shells are a poor description. Most metals' empty p shells aren't projected on, so their neighbours' counts and shares take in part of that weight."]}, "run_times": {"this_property": ["Our DFT code, r²SCAN single point with density of states, 2 runs (14 atoms, 9×9×9 k-mesh, 17×17×17 k-mesh for the density of states): 3.3 to 4.8 min each on 16 vCPUs (Intel Xeon).", "Of these, the runs added for the analysis of the shells (methods run: r²SCAN) used 53 vCPU-minutes.", "Of these, the runs added for the analysis of the Fermi level (methods run: r²SCAN) used 76 vCPU-minutes.", "A calculation may also rest on runs that weren't added for it."]}}